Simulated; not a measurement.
{"material": "amorphous HfO₂", "defect": "interstitial Zn", "method": "These results are calculated by density functional theory, in the hybrid HSE06 unless a key names another functional. The film is modelled by 6 periodic cells, with no surface, which were chosen from 12 for a low energy and a wide gap. First the learned potential PET-MAD-S 1.6 quenched them from the melt at about 70 K/ps, with springs to keep hot anions from pairing. r²SCAN then aged each by keeping whichever of over 100 local disturbances lowered it, and r²SCAN+rVV10 relaxed it to zero stress. Plain r²SCAN then relaxed its atoms once more. Each site is a random hollow of a cell. The film only relaxes about the defect, and isn't melted or annealed with it, so an impurity that was there during growth may be bonded otherwise. The search can move the defect by a bond or more, and to another place at each charge. Our plane-wave PAW DFT code relaxed each charge at fixed volume and spin, first in r²SCAN (500 eV) from distorted starts and from the neighbouring charges' structures, and then in HSE06 (450 eV) from the best of those, at Γ. Spin–orbit coupling and zero-point motion are left out. Charged cells have Kumagai and Oba's correction, and vertical levels that of Gake et al., both in our own code, with the film's dielectric constants from perturbation theory in r²SCAN, at Γ in one to three of its cells.", "known_error": "In our tests, mostly on vacancies, H and main-group guests in oxides and nitrides, a site's thermodynamic level in HSE06 moved by 0.05 eV in VASP at the same structures (root mean square), by 0.2 in a cell four times as large, and by 0.2 with 60% more starts, which moved a mean of six sites by 0.1. Most hardly moved, and a few by 1 eV or more. Those starts moved HSE06's vertical levels by 0.4 eV, and formation energies in both HSE06 and r²SCAN by 0.2, apart from two sites in Si₃N₄. Where we compared them, HSE06's gaps of such cells lay from about 1.5 eV under measured ones (SiO₂ and AlN) to about 1 over (Nb₂O₅), so whether a level near an edge is in a real film's gap isn't settled.", "check_against_measurements": "In HSE06, eleven vertical levels in amorphous oxides were 0.9 eV from measured absorption, photoemission and detrapping energies (root mean square), which misses our bar of 0.6, though an absorption also has the attraction that these leave out. The error in a change was 1.2 eV, against 2.1 for predicting none. HSE06's thermodynamic levels in two silicate glasses failed against redox potentials in melts: under 80% of pairs were in order, and changes were worse than predicting none. A melt compensates each charge and these cells don't, and the errors follow the defect's charge, by about 1 eV for each unit.", "definitions": "A level is the Fermi level at which two relaxed charges are equal in energy, whatever barrier lies between them. A vertical level keeps the atoms of its first charge, and has no attraction between electron and hole. Each method's edges are its own highest filled and lowest empty levels of the same cell with nothing added. They can be tail states, and they and the film's own traps can lie on the miscoordinated atoms that a fast quench leaves. U is the level at which a charge gains an electron less that at which it loses one. It is given only at sites where every carrier is on or beside the defect, and the spin on the Zn changes in both steps with no bond between anions made or broken, so its mean needn't be the difference of the mean levels. A carrier counts as spread if under about half of it lies in a sphere of 15 atoms' volume. So small a cell can't hold a shallow, hydrogen-like state. A state with no unpaired electron is spin-restricted. Each method has its own state of each charge, which is the lowest that it found, except that one with a spread carrier has to be 0.7 eV lower to count, and one with a carrier trapped elsewhere 0.5 eV. Charges that weren't tried can be lower, as the film itself can trap further carriers. A bond is any contact within 0.45 Å of the covalent radii's sum that no third atom bridges at over 80°. Formation energies have the Fermi level at the method's own valence edge, and exchange atoms with hcp Zn. They leave out what the glass itself gained, where undoing the defect shows a gain. If the Zn held all the change, its formal valence would be the charge. An atom's spin or share is that in its Voronoi cell.", "charges_tried": ["+2", "+1", "0"], "site": "4 of 6", "place_angstrom": [0.26, 5.08, 6.24], "the_host_cells_atoms_by_number_of_bonds_in_r2scan": {"Hf": {"5": 1, "6": 12, "7": 23}, "O": {"2": 1, "3": 48, "4": 23}}, "structure_before_relaxing_made_from_the_r2scan_host": {"lattice_angstrom": [[10.731, 0.354, -0.204], [0.352, 11.184, -0.263], [-0.196, -0.263, 11.079]], "positions_angstrom": {"Hf1": [8.15, 4.39, 10.36], "Hf2": [6.52, 8.17, 0.96], "Hf3": [5.05, 9.75, 4.28], "Hf4": [5.68, 4.62, 1.51], "Hf5": [9.13, 2.59, 6.93], "Hf6": [9.93, 0.0, 9.22], "Hf7": [9.82, 0.9, 3.98], "Hf8": [9.76, 9.43, 1.29], "Hf9": [4.0, 7.22, 2.78], "Hf10": [4.37, 0.43, 7.4], "Hf11": [1.1, 4.89, 3.71], "Hf12": [6.21, 9.71, 9.57], "Hf13": [2.88, 9.16, 7.96], "Hf14": [6.88, 1.65, 9.15], "Hf15": [8.8, 4.62, 2.67], "Hf16": [0.75, 5.02, 8.54], "Hf17": [2.84, 2.95, 1.49], "Hf18": [4.22, 3.53, 9.6], "Hf19": [8.93, 1.56, 1.19], "Hf20": [5.09, 0.73, 1.25], "Hf21": [7.72, 10.66, 6.11], "Hf22": [0.79, 6.07, 0.69], "Hf23": [3.02, 6.62, 5.92], "Hf24": [1.5, 8.84, 3.81], "Hf25": [3.48, 6.77, 10.52], "Hf26": [1.32, 0.41, 6.57], "Hf27": [8.81, 7.66, 9.38], "Hf28": [3.44, 3.35, 5.3], "Hf29": [8.58, 8.11, 4.08], "Hf30": [6.67, 1.88, 3.67], "Hf31": [6.2, 4.93, 4.94], "Hf32": [9.03, 5.56, 6.01], "Hf33": [1.25, 0.03, 1.23], "Hf34": [10.7, 8.42, 6.75], "Hf35": [1.67, 1.64, 9.66], "Hf36": [5.88, 6.75, 8.15], "O37": [5.63, 9.95, 0.49], "O38": [5.1, 6.67, 1.01], "O39": [7.47, 6.11, 9.5], "O40": [10.81, 1.42, 2.28], "O41": [2.19, 3.48, 8.79], "O42": [7.95, 0.95, 5.09], "O43": [9.07, 11.05, 2.36], "O44": [10.54, 1.93, 5.62], "O45": [8.76, 2.49, 3.21], "O46": [7.03, 6.04, 6.59], "O47": [2.13, 6.72, 3.82], "O48": [0.91, 9.97, 7.49], "O49": [4.83, 2.74, 2.04], "O50": [7.5, 5.55, 1.09], "O51": [7.88, 6.13, 4.14], "O52": [3.53, 10.28, 5.97], "O53": [2.49, 0.38, 8.3], "O54": [5.38, 7.78, 9.98], "O55": [5.5, 0.1, 5.78], "O56": [1.67, 4.58, 1.75], "O57": [1.22, 2.21, 0.44], "O58": [6.34, -0.13, 8.14], "O59": [2.55, 7.16, 1.2], "O60": [5.06, 2.26, 8.2], "O61": [8.18, 8.28, 2.1], "O62": [4.12, 7.58, 7.42], "O63": [6.98, 1.55, 1.65], "O64": [10.22, 4.3, 7.11], "O65": [2.44, 3.2, 3.6], "O66": [2.91, 1.73, 6.24], "O67": [9.73, 9.28, 8.5], "O68": [1.78, 5.71, 10.11], "O69": [10.23, 11.03, 0.0], "O70": [3.05, 0.75, 1.72], "O71": [9.72, 6.76, 7.74], "O72": [7.91, 3.78, 5.74], "O73": [10.1, 5.19, 10.02], "O74": [3.5, 1.85, 10.62], "O75": [8.49, 0.78, 7.7], "O76": [9.36, 9.54, 5.64], "O77": [4.84, 5.41, 3.28], "O78": [4.58, 10.01, 8.48], "O79": [1.73, 8.3, 5.84], "O80": [1.09, 10.66, 4.57], "O81": [3.34, 9.27, 3.18], "O82": [6.86, 3.97, 3.11], "O83": [3.91, 4.5, 0.41], "O84": [5.89, 0.49, 10.49], "O85": [5.64, 8.46, 2.71], "O86": [1.08, 9.51, 1.84], "O87": [5.39, 2.95, 4.89], "O88": [10.1, 4.61, 4.29], "O89": [6.19, 3.38, 10.49], "O90": [7.15, 8.39, 8.21], "O91": [10.33, 7.99, -0.09], "O92": [2.65, 8.36, 9.71], "O93": [4.42, 7.64, 4.81], "O94": [6.98, 9.12, 4.89], "O95": [10.78, 1.75, 8.21], "O96": [1.06, -0.29, 10.27], "O97": [4.49, 5.06, 6.08], "O98": [8.91, 12.51, 9.95], "O99": [8.02, 9.16, -0.31], "O100": [4.52, 5.47, 9.13], "O101": [-0.42, 8.39, 3.39], "O102": [1.52, 6.6, 7.56], "O103": [5.43, 0.21, 3.24], "O104": [2.0, 4.79, 5.6], "O105": [8.94, 3.34, 11.97], "O106": [10.29, 6.02, 2.15], "O107": [8.04, 3.32, 8.59], "O108": [10.03, 7.14, 5.25], "Zn109": [0.26, 5.08, 6.24]}}, "gap_in_hse06_ev": 5.55, "gap_in_r2scan_ev": 4.42, "levels": [{"charges": "+2/+1", "above_valence_edge_in_hse06_ev": 4.36, "below_conduction_edge_in_hse06_ev": 1.19, "above_valence_edge_in_r2scan_ev": 3.51}, {"charges": "+1/0", "above_valence_edge_in_hse06_ev": 3.46, "below_conduction_edge_in_hse06_ev": 2.09, "above_valence_edge_in_r2scan_ev": 2.66}, {"charges": "+2/0", "above_valence_edge_in_hse06_ev": 3.91, "below_conduction_edge_in_hse06_ev": 1.64, "above_valence_edge_in_r2scan_ev": 3.09}], "vertical_levels": [{"from_charge": "+1", "to_charge": "+2", "above_valence_edge_in_hse06_ev": 2.28, "below_conduction_edge_in_hse06_ev": 3.27}, {"from_charge": "+1", "to_charge": "0", "above_valence_edge_in_hse06_ev": 4.8, "below_conduction_edge_in_hse06_ev": 0.75}, {"from_charge": "0", "to_charge": "+1", "above_valence_edge_in_hse06_ev": 2.11, "below_conduction_edge_in_hse06_ev": 3.44}], "u_by_charge_in_hse06_ev": {"+1": -0.91}, "states_in_hse06": [{"charge": "+2", "unpaired_electrons": 0, "lowest_of_the_charges_tried_at_fermi_levels": "below 3.91 eV", "formation_energy_in_r2scan_ev": -3.5, "correction_included_in_hse06_ev": 0.64, "bonds_of_the_added_Zn": "O at 2.00, O at 2.01, O at 2.04, O at 2.06, O at 2.07 Å", "other_minima": [{"uncorrected_energy_over_this_in_hse06_ev": 0.11, "unpaired_electrons": 0}], "unpaired_electrons_tried_in_either_method": [0], "starts": {"HSE06": 2, "r²SCAN": 8}, "largest_force_ev_per_angstrom": 0.02, "relaxed_positions_of_atoms_that_moved_over_0.15_angstrom": {"Hf11": [1.15, 5.01, 3.53], "Hf13": [2.72, 9.08, 8.38], "Hf24": [1.53, 8.81, 3.67], "Hf25": [3.54, 6.62, 10.65], "Hf26": [1.45, 0.21, 6.41], "Hf28": [3.51, 3.46, 5.17], "O44": [10.5, 1.8, 5.69], "O52": [3.57, 10.45, 5.82], "O53": [2.49, 0.67, 8.11], "O56": [1.49, 4.48, 1.57], "O57": [1.16, 2.08, 0.4], "O59": [2.58, 7.01, 1.31], "O62": [4.02, 7.67, 7.54], "O65": [2.52, 3.41, 3.47], "O66": [2.43, 2.03, 5.94], "O74": [3.38, 1.97, 10.55], "O78": [4.4, 10.07, 8.63], "O79": [1.65, 8.32, 5.7], "O80": [1.11, 10.63, 4.4], "O88": [10.27, 4.53, 4.25], "O92": [2.63, 8.3, 10.08], "O95": [10.56, 1.84, 8.38], "O96": [1.14, -0.37, 10.13], "O102": [1.5, 6.81, 7.65], "Zn109": [0.73, 3.2, 5.79]}}, {"charge": "+1", "unpaired_electrons": 1, "carriers": "on or beside the defect", "formation_energy_in_r2scan_ev": 0.01, "correction_included_in_hse06_ev": 0.24, "bonds_of_the_added_Zn": "O at 2.02, O at 2.02, O at 2.03, O at 2.15 Å", "atoms_with_most_spin": [{"atom": "Zn109", "spin": 0.39}, {"atom": "O66", "spin": 0.12, "from_the_added_atom_angstrom": 3.1, "bonds": "Hf at 1.97, Hf at 2.11, Hf at 2.15 Å"}], "unpaired_electrons_tried_in_either_method": [1], "starts": {"HSE06": 1, "r²SCAN": 19}, "largest_force_ev_per_angstrom": 0.04, "relaxed_positions_of_atoms_that_moved_over_0.15_angstrom": {"Hf5": [8.99, 2.57, 7.06], "Hf7": [9.74, 0.74, 4.04], "Hf11": [1.17, 4.97, 3.56], "Hf14": [6.77, 1.67, 9.29], "Hf20": [5.1, 0.67, 1.42], "Hf24": [1.57, 8.83, 3.68], "Hf26": [1.56, 0.32, 6.36], "Hf27": [8.75, 7.79, 9.31], "Hf35": [1.52, 1.75, 9.63], "O41": [2.12, 3.6, 8.72], "O44": [10.42, 1.72, 5.78], "O52": [3.52, 10.16, 6.11], "O53": [2.43, 0.79, 8.13], "O55": [5.53, -0.09, 5.91], "O65": [2.52, 3.32, 3.52], "O66": [3.27, 1.46, 5.89], "O67": [9.67, 9.37, 8.35], "O74": [3.35, 2.01, 10.55], "O76": [9.45, 9.66, 5.48], "O78": [4.38, 10.17, 8.65], "O79": [1.68, 8.28, 5.69], "O80": [1.16, 10.66, 4.4], "O84": [5.73, 0.53, 10.59], "O85": [5.77, 8.4, 2.75], "O88": [10.24, 4.54, 4.27], "O95": [10.47, 1.96, 8.49], "Zn109": [0.64, 3.15, 5.79]}}, {"charge": "0", "unpaired_electrons": 0, "carriers": "on or beside the defect", "lowest_of_the_charges_tried_at_fermi_levels": "above 3.91 eV", "formation_energy_in_r2scan_ev": 2.68, "bonds_of_the_added_Zn": "O at 2.08, O at 2.09, O at 2.14, O at 2.27, Hf at 2.72, Hf at 2.74 Å", "unpaired_electrons_tried_in_either_method": [0, 2], "starts": {"HSE06": 1, "r²SCAN": 31}, "largest_force_ev_per_angstrom": 0.018, "relaxed_positions_of_atoms_that_moved_over_0.15_angstrom": {"Hf3": [5.15, 9.62, 4.35], "Hf5": [9.0, 2.58, 7.09], "Hf7": [9.72, 0.71, 4.06], "Hf11": [1.17, 4.98, 3.59], "Hf12": [6.07, 9.74, 9.62], "Hf14": [6.79, 1.64, 9.29], "Hf20": [5.09, 0.65, 1.42], "Hf21": [7.77, 10.53, 6.23], "Hf26": [1.62, 0.51, 6.26], "Hf27": [8.72, 7.77, 9.3], "Hf35": [1.54, 1.74, 9.63], "O42": [7.83, 0.82, 5.12], "O44": [10.31, 1.59, 5.85], "O52": [3.54, 10.16, 6.11], "O53": [2.41, 0.78, 8.09], "O55": [5.56, -0.17, 5.93], "O58": [6.29, -0.14, 8.29], "O61": [8.28, 8.21, 2.01], "O65": [2.58, 3.38, 3.52], "O66": [3.44, 1.41, 5.84], "O67": [9.58, 9.37, 8.32], "O74": [3.36, 1.98, 10.56], "O76": [9.48, 9.65, 5.45], "O78": [4.36, 10.19, 8.66], "O80": [1.19, 10.7, 4.38], "O84": [5.74, 0.51, 10.61], "O85": [5.78, 8.39, 2.75], "O88": [10.24, 4.52, 4.28], "O94": [7.09, 8.99, 4.94], "O95": [10.47, 1.97, 8.53], "O98": [8.8, 12.44, 10.04], "Zn109": [0.7, 3.04, 5.77]}}]}